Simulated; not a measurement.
{"property": "formation energy and charge levels of a defect in a 2D semiconductor or insulator", "host": "monolayer MoSe₂ (2H)", "formula": "MoSe2", "defect": "Cl on a site of Se", "symbol": "Cl_Se", "series": ["Atoms on a site of Se, in monolayer MoSe₂, with what is put in changing", "Monolayers with Cl on the site of an anion, with the host changing"], "method": "Plane-wave PAW DFT in our DFT code, on a free-standing monolayer that repeats only in its plane, with no symmetry and no vibrations. r²SCAN+rVV10 made 74 rough relaxations in a cell of 48 sites at one k-point, from different sites, remade bonds, random moves and net spins, and from the lowest neutral shapes among 120 relaxations in the learned potential PET-MAD and in another. r²SCAN+rVV10 relaxed the lowest few at each charge in the main cell of 108 sites at Γ, and HSE06, which has no dispersion here, relaxed the lowest few of those, and each charge's shape at the next. r²SCAN+rVV10 also tried HSE06's lowest. rev-vdW-DF2 relaxed only r²SCAN+rVV10's lowest, or failing that HSE06's. Each of these three functionals has its own lattice, which is held. Forces were brought under 0.025 eV/Å. The charges from −2 to +2 were tried. The screened hybrid is a single point on HSE06's structure. It is r²SCAN with a share of exact exchange that follows the sheet's calculated screening, from 6% at short range to 100% at long range. Spin–orbit coupling is only in the values that name it, which are single points with any moment along the normal. Each listed charge's lowest state in the main cell was tested by our DFT code's search for lower electronic states. A charged cell is corrected to a lone defect by our own form of the dielectric-slab correction (after Komsa and others, Phys. Rev. X 4, 031044), with r²SCAN+rVV10's static polarisabilities and the far atoms' potentials.", "lab_check_and_known_error": "This kind missed its lab check for levels, sites and ionisation energies, and passed it for the type of doping. The levels were measured by tunnelling in Mo and W dichalcogenides on substrates, while these sheets are free, and are themselves uncertain by 0.1 to 0.35 eV. With spin–orbit shifts added, HSE06's one-electron levels missed 21 measured depths by 0.30 eV on average (14% of the gap, against a mark of 10%), mostly by being shallower, and ordered 87% of clearly different pairs rightly. Its charge transition levels missed 12 by 0.29 eV (15%), the screened hybrid's by 0.27 (14%), and both ordered only 55% rightly. HSE06 had the measured type of doping in 24 of 26 cases, and the site, shape or spin in 10 of 14, some of them measured on thicker crystals, and two hosts' ionisation energies missed by 3% on average. Before doubtful measurements were set aside those were 25 of 29, 10 of 15 and, for three hosts, 6%. No formation energy was checked against a measurement. In r²SCAN+rVV10, and mostly in Mo and W dichalcogenides, a cell about twice as large moved formation energies and levels by 0.02 eV on average (under 1% of the mean energy or gap), though a shallow carrier's can move by 0.2. In that functional VASP repeated 49 formation energies to 0.02 eV on average (0.7% of their mean size), and 99 levels to under 0.01 eV (0.3% of the gap). In 59 cases from across this kind, a search with three times the starts found an HSE06 state that was over 0.1 eV lower (4% of a typical gap) at 10 of 195 charges, by up to 0.85 eV, though at none in a Mo or W dichalcogenide.", "definitions": "A defect counts as named while its guests stay near their sites and no other atom leaves its own by most of a bond. Other defects of the same atoms, such as swaps, weren't searched in full. Charge transition levels are thermodynamic, between the lowest shapes and spins found at each charge, and include the weakly screened energy of charging a sheet in vacuum. Of the band gaps, only the screened hybrid's and G₀W₀'s have that energy too, so a level just beyond another method's edge (a negative depth) can be inside a free sheet's gap. The screened hybrid's depths can be a few tenths of an eV too large, as its gap is mostly wider than G₀W₀'s and lacks spin–orbit coupling. A substrate or a dielectric would narrow the gap, and make donors and acceptors shallower. A carrier spreads over the cell if its mean weight on the outer half of the atoms is over 60% of that on all. A charge that is only such a carrier isn't counted, and a method that doesn't hold a charge has no value for its levels. A defect that is positive at mid-gap acts as a donor, and one that is negative as an acceptor, while a neutral one may still be a deep trap. There two charges are given where a level lies within 0.1 eV, and a neutral defect's spread carrier counts as given up. The screening length is 2π times the in-plane polarisability. One-electron levels are Kohn–Sham eigenvalues above that method's valence band, aligned by the far atoms with no charge correction. They're among the ten bands on either side of the last filled one, less those that spread over the cell. Without spin or spin–orbit coupling each holds two electrons. HSE06's solid reservoirs have r²SCAN+rVV10's cells, which are scaled to its own minimum unless they hold layers, chains or molecules. In a limit that is rich in one of the host's elements, the monolayer sets the other's, and no further compound is considered. A method in which the monolayer is unstable against its elements has no such limits. Heights count from the bent sheet, and nearest atoms are in Å from the defect's middle, with z along the normal. Moments are Hirshfeld's. A small v is a vacancy.", "notes": ["Cl_Se(-1) has another spin within 0.05 eV in HSE06, so its spin is undecided.", "At the charge +2, r²SCAN+rVV10 didn't hold a further hole at the defect.", "At the charge -2, HSE06 didn't hold a further electron at the defect.", "In HSE06 the charge -1 is stable over less than 0.15 eV, which is within the method's error."], "host_values": {"lattice_constants_Å": {"HSE06": [3.281], "r²SCAN+rVV10": [3.304], "rev-vdW-DF2": [3.304]}, "bonds_in_HSE06_Å": {"Mo–Se": [2.51]}, "band_gap_eV": {"HSE06": 1.98, "screened hybrid": 2.44, "r²SCAN+rVV10": 1.57, "rev-vdW-DF2": 1.49, "r²SCAN+rVV10 with spin–orbit coupling": 1.46, "G₀W₀ from r²SCAN, on HSE06's structure": 2.18}, "valence_band_from_the_vacuum_eV": {"HSE06": -5.72, "screened hybrid": -5.99, "r²SCAN+rVV10": -5.58, "rev-vdW-DF2": -5.53, "r²SCAN+rVV10 with spin–orbit coupling": -5.48}, "static_screening_length_in_r²SCAN+rVV10_Å": 49.5, "carriers_trapped_by_the_perfect_sheet": {"about": "In the same cells and methods, the sheet with no defect was searched for a pair of holes or of electrons that traps itself, from joined atoms and broken bonds, and in HSE06 for a single carrier, from a few distortions. A positive depth means that they are lower trapped than in the band, and a negative one that the state is metastable. No barrier to trapping was calculated, and none of this was checked against a measurement.", "states": [{"carriers": "an electron", "structure_in_HSE06": "No bond is made or broken. The largest moment is 0.53 μB, on Mo.", "transition": "(0/-1)", "below_the_conduction_band_eV": {"HSE06": -0.29, "screened hybrid": -0.07}}]}, "formation_energy_eV_per_formula_unit": {"HSE06": -2.31, "r²SCAN+rVV10": -2.05, "rev-vdW-DF2": -1.85}}, "formation_energy_when_neutral_eV": {"from Cl₂ gas and solid Se (P3_121)": {"HSE06": 1.04, "r²SCAN+rVV10": 0.68, "rev-vdW-DF2": 0.76}, "on the two limits": "They are lower bounds, since a guest's own compounds with the host's elements may form first, which can raise them by several eV.", "Mo-rich, with Cl from Cl₂ gas": {"HSE06": -0.12, "r²SCAN+rVV10": -0.34, "rev-vdW-DF2": -0.17}, "Se-rich, with Cl from Cl₂ gas": {"HSE06": 1.04, "r²SCAN+rVV10": 0.68, "rev-vdW-DF2": 0.76}}, "charge_with_the_Fermi_level_at_mid_gap": {"HSE06": "+1", "screened hybrid": "+1", "r²SCAN+rVV10": "+1", "rev-vdW-DF2": "+1"}, "charges_stable_within_the_gap": {"HSE06": [1, 0, -1], "screened hybrid": [1, 0, -1]}, "charge_transition_levels": [{"transition": "(+1/0)", "from_the_vacuum_eV": {"HSE06": -4.52, "screened hybrid": -4.51, "r²SCAN+rVV10": -4.55, "rev-vdW-DF2": -4.52, "r²SCAN+rVV10 with spin–orbit coupling": -4.54}, "above_the_valence_band_eV": {"HSE06": 1.2, "screened hybrid": 1.48, "r²SCAN+rVV10": 1.03, "rev-vdW-DF2": 1.02, "r²SCAN+rVV10 with spin–orbit coupling": 0.94}, "below_the_conduction_band_eV": {"HSE06": 0.78, "screened hybrid": 0.96, "r²SCAN+rVV10": 0.54, "rev-vdW-DF2": 0.48, "r²SCAN+rVV10 with spin–orbit coupling": 0.53}}, {"transition": "(0/-1)", "from_the_vacuum_eV": {"HSE06": -3.77, "screened hybrid": -3.76, "r²SCAN+rVV10": -3.83, "rev-vdW-DF2": -3.83, "r²SCAN+rVV10 with spin–orbit coupling": -3.83}, "above_the_valence_band_eV": {"HSE06": 1.96, "screened hybrid": 2.22, "r²SCAN+rVV10": 1.75, "rev-vdW-DF2": 1.7, "r²SCAN+rVV10 with spin–orbit coupling": 1.65}, "below_the_conduction_band_eV": {"HSE06": 0.02, "screened hybrid": 0.21, "r²SCAN+rVV10": -0.18, "rev-vdW-DF2": -0.21, "r²SCAN+rVV10 with spin–orbit coupling": -0.19}}], "agreement_of_the_methods": "HSE06, r²SCAN+rVV10 and rev-vdW-DF2 agree on the sign of the formation energy from the elements, and span 0.36 eV, or 35% of the largest. HSE06, screened hybrid, r²SCAN+rVV10 and rev-vdW-DF2 agree on its charge at mid-gap. From the vacuum, the 4 functionals' (+1/0) levels span 0.04 eV, or 2% of HSE06's gap. From the vacuum, the 4 functionals' (0/-1) levels span 0.07 eV, or 4% of HSE06's gap.", "states": [{"charge": 1, "method": "HSE06", "net_spin_μB": 0, "structure": "One Cl lies 0.10 Å inwards from a site of Se, with 3 Mo at 2.45 Å.", "Bader_charges_e": ["Cl -0.55"], "one_electron_levels_in_the_gap_eV": {"HSE06": [], "r²SCAN+rVV10 with spin–orbit coupling": ["1.34 (×4): empty"]}, "charge_correction_eV": 0.72, "nearest_atoms": ["Cl 0.00 0.00 1.55", "Mo 0.00 -1.90 0.00", "Mo -1.64 0.95 0.00", "Mo 1.64 0.95 0.00", "Se 0.00 0.00 -1.65", "Se 1.64 -2.84 1.65", "Se 3.28 0.00 1.65", "Se -1.64 2.84 1.65", "Se 1.64 2.84 1.65", "Se -3.28 0.00 1.65", "Se -1.64 -2.84 1.65"]}, {"charge": 0, "method": "HSE06", "net_spin_μB": 1, "structure": "One Cl lies 0.08 Å inwards from a site of Se, with 3 Mo at 2.46 and 2.52 (×2) Å.", "largest_moments_μB": ["Mo 0.58", "Mo 0.57", "Mo -0.24"], "Bader_charges_e": ["Cl -0.58"], "one_electron_levels_in_the_gap_eV": {"HSE06": ["1.00: up, filled, 69% on Mo, 26% on Se, 5% on Cl"], "r²SCAN+rVV10 with spin–orbit coupling": ["1.02: filled"]}, "nearest_atoms": ["Cl 0.00 0.00 1.57", "Mo 0.00 -1.90 0.01", "Mo 1.73 0.91 -0.02", "Mo -1.74 0.91 -0.02", "Se 0.00 0.02 -1.63", "Se -1.65 2.82 1.63", "Se 1.65 2.82 1.63", "Se 1.64 -2.85 1.65", "Se -1.64 -2.85 1.65", "Se 3.31 -0.03 1.68", "Se -3.31 -0.04 1.68"]}, {"charge": -1, "method": "HSE06", "net_spin_μB": 2, "structure": "One Cl lies 0.07 Å inwards and 0.05 Å sideways from a site of Se, with 3 Mo at 2.55 Å.", "largest_moments_μB": ["Mo 0.77", "Mo 0.68", "Mo 0.68", "Mo -0.18", "Mo -0.18", "Cl 0.08", "Mo -0.08"], "Bader_charges_e": ["Cl -0.60"], "one_electron_levels_in_the_gap_eV": {"HSE06": ["1.06: up, filled, 68% on Mo, 26% on Se, 6% on Cl", "1.16: up, filled, 72% on Mo, 24% on Se", "0.23: down, filled, 72% on Mo, 27% on Se"], "r²SCAN+rVV10 with spin–orbit coupling": ["1.21: filled", "1.25: filled"]}, "charge_correction_eV": 0.72, "nearest_atoms": ["Cl 0.00 0.00 1.58", "Mo 1.72 0.99 -0.01", "Mo -0.15 -1.98 -0.02", "Mo -1.79 0.86 -0.02", "Se -0.02 -0.01 -1.62", "Se -1.67 2.79 1.62", "Se 1.58 -2.84 1.62", "Se 3.28 -0.02 1.66", "Se 1.62 2.85 1.67", "Se -3.36 -0.06 1.69", "Se -1.74 -2.88 1.69"], "next_states_found": [{"higher_by_eV": {"HSE06": 0.05}, "net_spin_μB": 0, "structure": "One Cl lies 0.08 Å inwards and 0.05 Å sideways from a site of Se, with 3 Mo at 2.52 (×2) and 2.55 Å. Its moments are opposed (a broken-symmetry state), so this isn't a true gap between multiplets."}, {"higher_by_eV": {"HSE06": 0.17}, "net_spin_μB": 2, "structure": "One Cl lies 0.14 Å outwards and 0.15 Å sideways from a site of Se, with 3 Mo at 2.47, 2.49 and 2.83 Å."}]}], "run_times": ["r²SCAN+rVV10 single point in our DFT code (48 atoms): 16 s on 4 vCPUs (AMD EPYC).", "r²SCAN+rVV10 rough relaxations of the search, up to eight in turn, in our DFT code, 18 runs (48 atoms): 36 to 7,963 s each on 4 vCPUs (AMD EPYC, Intel Xeon).", "relaxations with a learned potential, and not DFT (48 atoms): 10 s on one shared H100.", "relaxations with the learned potential PET-MAD, and not DFT (48 atoms): 54 s on 16 vCPUs (AMD EPYC).", "r²SCAN+rVV10 single point in our DFT code, 5 runs (108 atoms): 37 to 76 s each on 16 vCPUs (AMD EPYC).", "r²SCAN+rVV10 relaxation in our DFT code, 13 runs (108 atoms): 38 to 603 s each on 16 vCPUs (AMD EPYC, AMD EPYC 9755, Intel Xeon).", "HSE06 single point in our DFT code (108 atoms): 18 s on one H200.", "HSE06 relaxation in our DFT code, 9 runs (108 atoms): 12 to 38 s each on one H200.", "HSE06 relaxation in our DFT code, 2 runs (108 atoms): 30 to 34 s each on one H100.", "HSE06 relaxation in our DFT code (108 atoms): 2,782 s on 16 vCPUs (Intel Xeon).", "HSE06 search for a lower electronic state in our DFT code, 3 runs (108 atoms): 45 to 50 s each on one H200.", "r²SCAN+rVV10 search for a lower electronic state in our DFT code, 4 runs (108 atoms): 175 to 648 s each on 16 vCPUs (AMD EPYC, Intel Xeon).", "screened hybrid single point in our DFT code (108 atoms): 23 s on one H200.", "screened hybrid single point with a search for a lower electronic state in our DFT code, 3 runs (108 atoms): 37 to 111 s each on one H200.", "rev-vdW-DF2 single point in our DFT code (108 atoms): 30 s on 16 vCPUs (AMD EPYC).", "rev-vdW-DF2 relaxation with a search for a lower electronic state in our DFT code, 3 runs (108 atoms): 50 to 194 s each on 16 vCPUs (AMD EPYC).", "r²SCAN+rVV10 spin–orbit single point in our DFT code (108 atoms): 14 s on one H200.", "r²SCAN+rVV10 spin–orbit single point with a search for a lower electronic state in our DFT code, 3 runs (108 atoms): 24 to 46 s each on one H200."]}